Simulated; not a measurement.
{"formula": "Eu3OsO7", "space_group": "Cmcm", "property": "Mössbauer parameters", "of": {"nucleus": "189Os"}, "method": {"name": "r²SCAN", "program": "dft", "known_error": "These runs use the DFT code's usual PAW data, as the ground state did."}, "notes": ["The parameters are for atoms at rest. Velocities are for the γ ray of 36.2 keV. The coupling is eQVzz, for the ground level's tabulated quadrupole moment Q of +860 mb (Stone, IAEA, INDC(NDS)-0833, 2021).", "The hyperfine field rests on the calculated magnetic order, leaves out its orbital and dipolar parts, which can be as large, and isn't given as a value. It has hardly been tested at this nucleus, and may be several times off.", "The isomer shift is against a source of ¹⁸⁹Ir, from the density at the nucleus by a straight line that is fitted to the measured shifts of 5 sites. So few sites, none of them in an alloy, make the known error itself unsure, and three of them are complex ions, which we calculated in salts of our own choice. We haven't compared this nucleus's calculated couplings with measured ones.", "Spin–orbit coupling is left out, which can move the gradients at and beside Eu and Os. In our tests it moved some heavy elements' by next to nothing, and Bi's in Bi₂Se₃ by over half.", "The gradients are those of the magnetic state, whose order, uneven filling of the orbitals or slight distortion can give a site a gradient or an asymmetry that the structure's symmetry forbids.", "The gradient at Os depends on how its open d shell is filled, which spin–orbit coupling, left out here, can change. In our tests on four salts of Fe with nearly degenerate d orbitals, the splittings were mostly 1.6 to 3 times too large.", "A range runs over a site's atoms, which the magnetic state makes differ.", "The remaining notes are on the crystal's structure and ground state.", "r²SCAN can make the volume of a compound of divalent Eu 5% too small. It also binds trivalent Eu too weakly, by about 0.6 eV for each Eu atom beyond its usual error, in our test against measurement.", "The magnetic orders were compared without spin–orbit coupling, which is strong on Os, and can change which is lowest.", "r²SCAN can give a metal moments that are too large, or that the real one lacks, and can choose the wrong order."], "caution": "The crystal's structure or ground state is in some doubt; see the notes after the results.", "structure": {"cell": {"a": 10.776, "b": 7.33, "c": 7.495}, "sites": [["Eu", "4a", 0, 0, 0], ["Eu", "8g", 0.2288, 0.2971, 0.25], ["Os", "4b", 0, 0.5, 0], ["O", "4c", 0, 0.4285, 0.25], ["O", "8g", 0.1318, 0.0263, 0.25], ["O", "16h", 0.1252, 0.3122, 0.5359]], "relaxed_in": "r²SCAN", "starting_structure": "a calculated one from the Materials Project"}, "values": {"sites": {"Os": {"isomer_shift_mm_per_s": {"from": -0.51, "to": -0.07}, "quadrupole_coupling_mm_per_s": {"from": 6.49, "to": 10.52}, "Vzz_1e21_V_per_m2": {"from": 9.1, "to": 14.8}, "asymmetry": {"from": 0.36, "to": 0.52}, "contact_hyperfine_field_T": null}}}, "ground_state": {"method": "r²SCAN", "program": "dft", "energy_above_hull_meV_per_atom": 0, "magnetic_order": "ferrimagnetic", "kind_of_order_is_decided_in_this_method": false}, "notes_on_the_results": {"notes": ["At Os the calculation gives a contact hyperfine field of −89.4 to +103.4 T, counted as positive along the crystal's net spin moment.", "By Löwdin's projections in the DFT code, Os's d orbitals hold 5.71 electrons, and dxy + dx²−y² − (dxz + dyz)/2 − dz² is +0.07, with z along the axis of Vzz. These counts move charge from anions to cations, so they compare only between sites with like neighbours, and to about 0.03 electron. A positive imbalance makes Vzz more positive, but uneven p orbitals, which aren't counted, often outweigh it.", "The remaining notes are on the crystal's structure and ground state.", "Its Eu has a moment of about 6 μB, which marks it as trivalent, or nearly so. The real trivalent ion has no moment in its ground state, since its orbital moment, which is left out here, cancels its spin. r²SCAN also puts its one empty majority-spin 4f level at or just above the Fermi level, which closes any real gap or makes it far too narrow.", "The magnetic order is undecided, since the lowest states are too close to rank with confidence.", "In its magnetic order, a distortion shifts atoms by up to 0.02 Å, which is averaged out in the structure that is given.", "r²SCAN puts europium's filled 4f states too high, which often closes a gap, and then makes its magnetic order unreliable. In that functional the crystal's electrons nearly fill whole bands, so the real one may well be a semiconductor."]}, "run_times": {"this_property": ["r²SCAN single point with electric field gradients (22 atoms, 700 k-points, spin-polarised): 2.3 min on 16 vCPUs (Intel Xeon).", "r²SCAN single point with electric field gradients on a coarser k-mesh as a check (22 atoms, 300 k-points, spin-polarised): 87 s on 16 vCPUs (Intel Xeon).", "r²SCAN single point (22 atoms, 300 k-points, spin-polarised): 3.9 min on 16 vCPUs (AMD EPYC).", "Together these used 2.0 vCPU-hours."]}}